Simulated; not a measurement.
{"formula": "Zr5Ge2.25Ga0.75", "space_group": "P6_3/mcm", "property": "random alloy", "of": {"alloy": "Zr5(Ge1-xGax)3", "x": 0.25}, "method": {"name": "r²SCAN on a special quasirandom cell of 64 atoms, at 0 K and without the entropy of mixing", "program": "The DFT code, and icet 4.0 for the arrangement", "known_error": "We have no test on such alloys, and in our tests on eight alloys of two metals, the mixing energy missed the measured or fitted one by 17 meV per atom on average, and by 48 in Cu–Au."}, "values": {"mixing_energy_meV_per_atom": -9.8, "interaction_parameter_eV_per_shared_site": -0.139, "formation_energy_eV_per_atom": -0.811, "net_spin_moment_μB_per_atom": 0.0, "density_g_per_cm3": 6.98, "volume_Å3_per_atom": 19.97, "volume_above_vegards_law_percent": -0.1}, "structure": {"cell": {"a": 8.091, "c": 5.638}, "sites": [["Zr", "4d", "1/3", "2/3", 0], ["Zr", "6g", 0.2509, 0, 0.25], [{"Ge": 0.75, "Ga": 0.25}, "6g", 0.6121, 0, 0.25]], "relaxed_in": "r²SCAN", "starting_structure": "one between the relaxed Zr5Ge3 and Zr5Ga3, both begun in the structure of Zr5Ge3, which is a calculated one from the Materials Project"}, "ground_state": {"method": "r²SCAN", "program": "dft", "energy_above_hull_meV_per_atom": 0}, "notes_on_the_results": {"notes": ["Among measured and predicted phases the hull is of Zr2Ge (I4/mcm), Zr5Ge3 (P6_3/mcm) and ZrGa (I4_1/amd), and lies 7 meV per atom below the end members in this structure, from which the mixing energy is taken. The alloy lies below that hull.", "The mixing energy takes the end members on the cell's own k-points, and would be −10.1 meV per atom with them on their usual meshes. In our tests on small cells of metals, the k-points left errors of up to 4 meV per atom in the mixing energy.", "The cell's spins were started in the ferromagnetic order that was found for Zr5Ga3. No other start was tried, so a lower state may exist, and a real alloy's spins may be disordered. The mixing energy is taken from each end member's own lowest state, which for Zr5Ge3 has no moments.", "The cell ended with next to no moment.", "The structure is the supercell's average, in Zr5Ge3's symmetry, and the atoms lie up to 0.04 Å from its sites. A learned potential took the relaxation's first steps, and DFT finished it.", "The formation energy is relative to ω-Zr (lower in r²SCAN than its usual form), diamond Ge and α-Ga."]}, "run_times": {"this_property": ["r²SCAN single point, 5 runs (16 atoms): from 8 s (36 k-points, spin-polarised) to 68 s (324 k-points) on 4 vCPUs, summing to 2.5 min.", "r²SCAN relaxation, 2 runs (16 atoms): 28 s (175 k-points, 5 steps) and 57 s (324 k-points, 3 steps) on 4 vCPUs (Intel Xeon).", "r²SCAN single point with band energies (16 atoms, 175 k-points, bands at 78 k-points): 25 s on 4 vCPUs (AMD EPYC 9R45).", "The learned potential PET-MAD, first guess at the structure, which DFT may not use (16 atoms): 10 s on 4 vCPUs (AMD EPYC).", "r²SCAN single point, 10 runs (16 atoms): from 16 s (150 k-points, light settings) to 91 s (150 k-points, spin-polarised, light settings) on 4 vCPUs, summing to 7.1 min.", "r²SCAN single point, 23 runs: from 12 s (16 atoms, 6×6×6 k-mesh, spin-polarised, light settings) to 3.6 min (64 atoms, 75 k-points) on 16 vCPUs (Intel Xeon), summing to 27 min.", "r²SCAN relaxation, 5 runs: from 17 s (16 atoms, 175 k-points, 5 steps) to 14 min (64 atoms, 40 k-points, spin-polarised, 4 steps) on 16 vCPUs (Intel Xeon), summing to 27 min.", "r²SCAN single point with band energies (16 atoms, 324 k-points, bands at 78 k-points, spin-polarised): 65 s on 16 vCPUs (Intel Xeon).", "The learned potential PET-OMat, relaxations of the shaken end members, with the choice of their supercell (64 atoms): 15 s on 4 vCPUs (AMD EPYC).", "icet and the learned potential PET-OMat, search for a special quasirandom structure, and its relaxation to start DFT from (64 atoms): 16 s on 4 vCPUs (AMD EPYC).", "Together these used 16 vCPU-hours.", "Its runs, timed or not, include those on its pure end members."]}}